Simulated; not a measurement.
{"formula": "LiPd2Tl", "space_group": "I4/mmm", "property": "Seebeck coefficient against doping and temperature", "of": {"carriers": "holes"}, "method": {"name": "Boltzmann equation at a constant relaxation time, on r²SCAN's bands with spin–orbit coupling", "program": "The DFT code and BoltzTraP2 26.3.1", "known_error": "In our tests on six undoped semimetals at 300 K, it had the wrong sign in four, and missed the measured coefficients by 9 to 177 μV/K. In later tests with the DFT code on ScAs and WSi₂, whose bands overlap by over 1 eV, it had the right signs, and missed their small coefficients by up to 7 μV/K. Our only test on a doped crystal whose bands overlap by over 0.1 eV in r²SCAN was Cu₃SbSe₄, which is really a semiconductor, and there it missed measured coefficients by up to 340 μV/K."}, "notes": ["Each mass is that of one parabolic band with as many holes and the same conductivity or Seebeck coefficient. Those are of the holes alone, and count the undoped crystal's own among them. The Seebeck mass is null where no such band was found.", "The values without an axis are for grains of all orientations side by side.", "While one sign of carrier conducts, the coefficient depends on how the relaxation time changes with energy, and not on its length. The second set of values has scattering in proportion to the density of states, which in doped crystals missed measurements by more, nearly always falling short, and sometimes had the wrong sign. Among undoped semimetals it had the measured sign in CoSi, NbP, NbAs, TaAs and ScAs, but on r²SCAN's bands not in Fe₂VAl.", "Doping only moves the Fermi level in the static crystal's bands, which is crude at 10²¹ per cm³. Phonon drag and polarons are left out, and whether the crystal can be so doped or so heated isn't calculated."], "caution": "Some of these results are doubtful; see the notes after them.", "values": {"seebeck_coefficient_microvolt_per_K": null}, "structure": {"cell": {"a": 4.153, "c": 7.486}, "sites": [["Li", "2a", 0, 0, 0], ["Pd", "4d", 0, 0.5, 0.25], ["Tl", "2b", 0, 0, 0.5]], "relaxed_in": "r²SCAN", "starting_structure": "a calculated one from the Materials Project"}, "ground_state": {"method": "r²SCAN", "program": "dft", "energy_above_hull_meV_per_atom": 0, "magnetic_order": "none"}, "notes_on_the_results": {"notes": ["The interpolation misses further points by about 15 meV and puts a band edge 48 meV beyond every calculated level, which is more than our check allows. So the figures are only a guide, and aren't counted as this crystal's values.", "The undoped crystal's own electrons and holes change the coefficient by 10 μV/K or more up to 10²⁰ per cm³ at 300 K, up to 10²¹ at 600 K and up to 10²¹ at 900 K, and the second set's often at heavier doping and lower temperature too. Those values, of which some even have their sign reversed, hang on the overlap, and on giving electrons and holes the same relaxation time.", "The bands have an overlap of 4.04 eV, against an overlap of 4.25 eV without spin–orbit coupling. A narrow gap or an overlap can change much with the method, and these results with it.", "Within 0.3 eV of their top, the valence bands have maxima at a point near k = (0.13, 0.13, 0) (4 valleys). Here k is in the reciprocal axes of the conventional cell. Valleys with a barrier of under 15 meV between them count as one.", "BoltzTraP2 interpolated the bands from 839 k-points that symmetry leaves distinct, and misses further points in and around the overlap by about 15 meV.", "If the real crystal has a gap, even HSE06 may leave it too narrow or closed, since the structure was relaxed without one, which can move the bonds that set it.", "The undoped values hang on the overlap, and the coefficient above all on the assumption that electrons and holes have the same relaxation time.", "No doping that was calculated gives the coefficient the carriers' own sign, so they have no power factor.", "The remaining notes are on the crystal's structure and ground state.", "Learned potentials relaxed some other structures of this formula and put them higher, and DFT didn't calculate them, so one may still be lower."]}, "run_times": {"this_property": ["r²SCAN+SOC single point with band energies, 4 runs (4 atoms, 800 k-points): from 7 s (bands at 66 k-points) to 13 s (bands at 284 k-points) on 16 vCPUs (AMD EPYC), summing to 44 s.", "BoltzTraP2, band interpolation and Boltzmann transport (4 atoms, 10 bands, 839 irreducible k-points): 43 s on 4 vCPUs (AMD EPYC).", "BoltzTraP2, band interpolation and search for valleys (4 atoms, 10 bands, 839 irreducible k-points): 32 s on 4 vCPUs (Intel Xeon).", "Together these used 17 vCPU-minutes."]}}